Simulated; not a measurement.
{"formula": "Pb2Cd(BO3)2", "space_group": "C2/m", "property": "band gap", "method": {"name": "HSE06, without phonons or spin–orbit coupling, but for the values that name the coupling", "program": "dft", "known_error": "In our tests on 56 compounds of Tl, Pb or Bi, HSE06 without spin–orbit coupling missed the measured gap by 0.5 eV on average, and was usually too wide."}, "notes": ["The change that spin–orbit coupling makes to the gap is from HSE06 made self-consistent with it.", "In our tests on 16 gaps under 4 eV, HSE06 with the coupling was 0.2 eV narrower than measured on average, and it can be 1 eV narrower in an ionic crystal.", "Coordinates of k are in the reciprocal axes of the conventional cell."], "values": {"band_gap_eV": 3.59, "gap_type": "indirect", "valence_top_at": "zone-boundary point k = (1, 0, −0.5)", "conduction_bottom_at": "zone-boundary point k = (1, 0, 0)", "least_direct_gap_eV": 4.01, "least_direct_gap_at": "zone-boundary point k = (1, 0, 0)", "band_gap_with_spin_orbit_eV": 3.29, "least_direct_gap_with_spin_orbit_eV": 3.7}, "structure": {"cell": {"a": 9.339, "b": 5.378, "c": 6.434, "beta": 118.74}, "sites": [["Pb", "4i", 0.2073, 0, 0.6866], ["Cd", "2a", 0, 0, 0], ["B", "4i", 0.458, 0, 0.24], ["O", "4i", 0.2932, 0, 0.1501], ["O", "8j", 0.0483, 0.2812, 0.2841]], "relaxed_in": "r²SCAN", "starting_structure": "a calculated one from the Alexandria database"}, "ground_state": {"method": "r²SCAN", "program": "dft", "energy_above_hull_meV_per_atom": 44, "band_gap_eV": 2.99, "band_gap_with_spin_orbit_eV": 2.69, "magnetic_order": "none"}, "run_times": {"this_property": ["HSE06 single point with band energies, 2 runs (11 atoms): 8 s (3×3×3 k-mesh, bands at 2 k-points) and 18 s (60 k-points, bands at 5 k-points) on 16 vCPUs (Intel Xeon).", "HSE06+SOC single point with band energies (11 atoms, 3×3×3 k-mesh, bands at 2 k-points): 55 s on 16 vCPUs (Intel Xeon).", "Together these used 22 vCPU-minutes."]}}